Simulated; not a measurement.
{"formula": "Cu2CdSiTeS3", "space_group": "Cm", "property": "spontaneous polarisation and its reversal", "method": {"name": "r²SCAN, with a search for a non-polar structure from which the Berry phase could be followed, at 0 K", "program": "The DFT code, with our own scripts for that search", "known_error": "The error of these figures isn't known, since our tests against measurement counted no such run."}, "notes": ["Of four far references that were found, DFT was given only the one that a learned potential, PET-OMat, chose after relaxing each itself. No value here is the potential's.", "References were sought only in the crystal's primitive cell. An antipolar order that needs a larger cell wasn't tried, and could lie far lower, even below the crystal.", "The search can miss a real ferroelectric, as in our tests it did NaNO₂, which reverses by turning its groups.", "The values leave out spin–orbit coupling.", "The remaining notes are on the crystal's structure and ground state.", "r²SCAN puts Cu's and Ag's filled d levels too high, so such a compound's gap is typically 0.6 to 1.1 eV too narrow, and can close."], "caution": "Some of these results are doubtful; see the notes after them.", "structure": {"cell": {"a": 7.997, "b": 7.938, "c": 6.551, "beta": 125.76}, "sites": [["Cu", "4b", 0, 0.2243, 0], ["Cd", "2a", 0.4897, 0, 0.4568], ["Si", "2a", 0.9613, 0, 0.4619], ["Te", "2a", 0.3454, 0, 0.7517], ["S", "2a", 0.8821, 0, 0.7249], ["S", "4b", 0.3495, 0.2834, 0.2149]], "relaxed_in": "r²SCAN", "starting_structure": "a calculated one from the Open Quantum Materials Database"}, "values": {"spontaneous_polarisation_μC_per_cm2": null, "switching_barrier_upper_bound_meV_per_atom": null, "polar_well_depth_upper_bound_meV_per_atom": null, "ideal_switching_field_upper_bound_MV_per_cm": null}, "ground_state": {"method": "r²SCAN", "program": "dft", "energy_above_hull_meV_per_atom": 58, "magnetic_order": "none"}, "notes_on_the_results": {"notes": ["This run failed a check, so its figures are only in these notes, as calculated, and aren't given as values. The non-polar structure that was found is so distant that, without a firm path to it, it says little of the polar well.", "No polarisation or barrier is given. The reference is a non-polar structure halfway to the reversed crystal, but it has no gap, or one under 0.15 eV, in r²SCAN (whose gaps are usually too narrow). Each atom is taken straight to a nearby place of its kind in the reversed copy, so routes on which a group turns far, and most on which layers slide, aren't tried.", "Relaxed with its symmetry held, the reference has space group P-1, and came out 484 meV per atom above the crystal.", "With its own axes and origin, it has a = 5.567 Å, b = 5.577 Å, c = 6.305 Å, alpha = 110.14°, beta = 110.24° and gamma = 93.78°, with Cu at 1a (0, 0, 0), Cu at 1e (0.5, 0.5, 0), Cd at 1f (0.5, 0, 0.5), Si at 1g (0, 0.5, 0.5), Te at 1b (0, 0, 0.5), S at 1h (0.5, 0.5, 0.5) and S at 2i (0.1659, 0.6658, 0.9015).", "The reference lies so high that it says little of how firmly the crystal is polar, and no depth is given for the polar well.", "The search found only far references, which take a large shear, or a shift of over 1.2 Å for some atom or 0.56 Å as a root mean square. A real crystal may well not switch by so long a route."]}, "run_times": {"this_property": ["The learned potential PET-OMat, screening of polarisation-switching paths (8 atoms, 4 paths): 17 s on 4 vCPUs (Intel Xeon).", "r²SCAN relaxation, 2 runs (8 atoms): 13 s (4×4×4 k-mesh, 9 steps) and 19 s (294 k-points, 6 steps) on 16 vCPUs.", "r²SCAN single point (8 atoms, 567 k-points): 28 s on 16 vCPUs (Intel Xeon).", "Together these used 17 vCPU-minutes."]}}